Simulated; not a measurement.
{"formula": "SrBiO2I", "space_group": "Cmcm", "property": "dielectric response", "method": {"name": "r²SCAN perturbation theory, at 0 K", "program": "dft", "known_error": "In our tests of r²SCAN on salts of Pb or Bi, without spin–orbit coupling, the static permittivity was typically 17% from the measured one and up to 68% (12 crystals), and no electronic permittivity under 10 was compared with a measurement."}, "notes": ["The indices and the reflectance, at normal incidence, hold well below the gap and above the vibrations, and the polarisability is by Clausius and Mossotti's relation. A single permittivity is a mean over directions, and the single index and the reflectance follow from the mean electronic permittivity. The principal indices are listed lowest first, and the birefringence is their spread.", "Tensors have x along a and y in the plane of a and b, and a Born tensor is that of the atom at its site's listed position, with a row for each direction of the field.", "The listed frequencies are harmonic, at Γ and transverse, with each degenerate set given once. Stability away from Γ wasn't calculated.", "The remaining notes are on the crystal's structure and ground state.", "With spin–orbit coupling a gap in r²SCAN is usually too narrow, so it needn't be nearer the real one than the gap without."], "caution": "Some of these results are doubtful; see the notes after them.", "structure": {"cell": {"a": 5.906, "b": 13.7, "c": 5.765}, "sites": [["Sr", "4c", 0, 0.093, 0.25], ["Bi", "4c", 0, 0.427, 0.25], ["O", "8e", 0.27, 0, 0], ["I", "4c", 0, 0.7558, 0.25]], "relaxed_in": "r²SCAN", "starting_structure": "a measured one from the Crystallography Open Database"}, "values": {"static_permittivity": 12.8, "electronic_permittivity": 4.46, "ionic_permittivity": 8.35, "refractive_index": 2.11, "principal_refractive_indices": [2.047, 2.096, 2.191], "birefringence": 0.143, "reflectance_below_the_gap": 0.128, "electronic_polarisability_Å3_per_formula_unit": 14.9, "static_permittivity_tensor": [[12.7, 0, 0], [0, 9.1, 0], [0, 0, 16.7]], "electronic_permittivity_tensor": [[4.39, 0, 0], [0, 4.19, 0], [0, 0, 4.8]], "born_charges_e": [{"site": "Sr", "mean": 2.71, "tensor": [[3.19, 0, 0], [0, 2.42, 0], [0, 0, 2.52]]}, {"site": "Bi", "mean": 3.7, "tensor": [[3.1, 0, 0], [0, 2.96, 0], [0, 0, 5.06]]}, {"site": "O", "mean": -2.49, "tensor": [[-2.42, 0, 0], [0, -1.98, 0.47], [0, 1.06, -3.07]]}, {"site": "I", "mean": -1.44, "tensor": [[-1.45, 0, 0], [0, -1.42, 0], [0, 0, -1.45]]}], "infrared_active_frequencies_cm-1": [54, 61, 72, 103, 122, 168, 247, 291, 360, 391, 537], "permittivity_that_each_adds": [1.42, 1.47, 0.99, 0.02, 0.2, 0.49, 0.0, 2.47, 0.85, 0.33, 0.11], "other_optical_frequencies_cm-1": [60, 80, 83, 83, 120, 123, 124, 167, 181, 211, 261, 325, 392, 426, 463, 524], "highest_polar_longitudinal_frequency_cm-1": 563}, "ground_state": {"method": "r²SCAN", "program": "dft", "energy_above_hull_meV_per_atom": 0, "magnetic_order": "none"}, "notes_on_the_results": {"notes": ["The k-mesh may be coarse for the vibrations. It wasn't refined further, since a small error in their forces would change the static permittivity by under 4%.", "Of the 8.35 that the ions add to the mean permittivity, 2.47 comes from the vibration at 291 cm⁻¹ (kinetic energy 92% O), 1.47 from that at 61 cm⁻¹ (69% I and 29% Bi) and 1.42 from that at 54 cm⁻¹ (72% I and 17% Bi). The polar vibrations' mean frequency, weighted by what each adds and taken over inverse squares, is 85 cm⁻¹.", "The lowest optical vibration's kinetic energy is 72% I and 17% Bi, and the highest one's 97% O.", "The structure's symmetry forbids piezoelectricity.", "The remaining notes are on the crystal's structure and ground state.", "Without spin–orbit coupling, a wide gap in r²SCAN of an oxide of Bi is typically within about 10% of the measured edge of absorption."]}, "run_times": {"this_property": ["r²SCAN DFPT Γ-point phonons, permittivity and Born charges with their ground state (10 atoms, 36 k-points, further k-points of its own for the field's response): 19 s on 16 vCPUs (AMD EPYC)."]}}